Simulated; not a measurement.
{"formula": "Ba(OH)2·H2O", "space_group": "Pmc2_1", "property": "a calculation that gave no result", "of": {"calculation": "a switching path"}, "method": {"name": "a switching path, for the crystal as relaxed in r²SCAN+rVV10", "program": "The DFT code for the ground state"}, "notes": ["The remaining notes are on the crystal's structure and ground state.", "The gap in r²SCAN+rVV10 is typically 20 to 30% too narrow, by our tests."], "structure": {"cell": {"a": 3.914, "b": 6.259, "c": 6.77}, "sites": [["Ba", "2a", 0, 0.1503, 0], ["O", "2a", 0, 0.2925, 0.3934], ["O", "2b", 0.5, 0.0613, 0.7176], ["O", "2b", 0.5, 0.4717, 0.0336], ["H", "2b", 0.5, 0.1916, 0.6407], ["H", "2b", 0.5, 0.4843, 0.1759], ["H", "4c", 0.2004, 0.3732, 0.448]], "relaxed_in": "r²SCAN+rVV10", "starting_structure": "a calculated one from the Materials Project"}, "ground_state": {"method": "r²SCAN+rVV10", "program": "dft", "energy_above_hull_meV_per_atom": 0, "magnetic_order": "none"}, "notes_on_the_results": {"notes": ["The polarisation would be the change from a reference, a non-polar structure halfway to the reversed crystal, and each near one that DFT was given couldn't be relaxed, or changed too far as it relaxed. The search went on to far references, which take a large shear, or a shift of over 1.2 Å for some atom or 0.56 Å as a root mean square. Their paths' values are printed only for comparison, since a real crystal may well not switch by so long a route. A far one, in space group Pbam, lies 211 meV per atom above the crystal. Its unrelaxed path's barrier is 211 meV per atom, and it carries 46.4 μC/cm². A far one, in space group P2/c, lies 133 meV per atom above the crystal. Its unrelaxed path's barrier is 327 meV per atom, and it carries 19.0 μC/cm². Of three far references that were found, DFT was given only the two that a learned potential, PET-OMat, chose after relaxing each itself. No value here is the potential's."]}, "run_times": {"this_calculation": ["r²SCAN+rVV10 relaxation, 2 runs (16 atoms, 54 k-points): 13 s (11 steps) and 23 s (16 steps) on 4 vCPUs.", "r²SCAN+rVV10 relaxation, 5 runs (16 atoms): from 4 s (72 k-points, 2 steps) to 11 s (264 k-points, 2 steps) on 16 vCPUs, summing to 45 s.", "r²SCAN+rVV10 single point, 2 runs (16 atoms): 10 s (250 k-points) and 11 s (252 k-points) on 4 vCPUs.", "The learned potential PET-OMat, screening of polarisation-switching paths (16 atoms, 3 paths): 21 s on 4 vCPUs (AMD EPYC).", "r²SCAN+rVV10 single point with band energies, 2 runs (16 atoms): 10 s (72 k-points, bands at 102 k-points) and 11 s (60 k-points, bands at 147 k-points) on 16 vCPUs (Intel Xeon).", "r²SCAN+rVV10 single point with band energies, 3 runs (16 atoms): from 7 s (72 k-points, bands at 4 k-points) to 17 s (60 k-points, bands at 30 k-points) on 4 vCPUs, summing to 33 s.", "r²SCAN+rVV10 single point with Berry-phase polarisation, 22 runs (16 atoms): from 7 s (175 k-points) to 36 s (140 k-points) on 4 vCPUs, summing to 4.9 min.", "Together these used 45 vCPU-minutes."]}}